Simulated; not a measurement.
{"formula": "CaTiTeO6", "space_group": "P312", "property": "point defect", "of": {"defect": "Ti on Ca's site"}, "method": {"name": "r²SCAN supercell at one k-point, searched from several starting structures in PBEsol, relaxed in VASP, given its energies by single points in our DFT code, corrected for its size, and set against HSE06's band edges", "program": "VASP 6.6.1 for the supercells' structures, with our DFT code for their energies, our DFT code for the band edges and the permittivity, and pydefect 0.10.1 for the correction", "known_error": "This sort of defect wasn't checked systematically, but donors' levels deeper than 0.1 eV were 0.4 eV from measured ones on average, and anion vacancies' 0.6 eV; formation energies were 0.5 eV off for Schottky and Frenkel pairs, nearly all in halides, and a like calculation of neutral oxygen vacancies was 0.8 eV off. All those tests but the oxygen vacancies' had VASP's energies for the supercells, and not our DFT code's. The cells weren't relaxed again in our DFT code, which would usually change the energies only slightly."}, "notes": ["Charges from +2 to 0 were calculated, in a supercell of 72 atoms whose images lie 10.0 Å apart. There, at one mean-value k-point, away from Γ, VASP relaxed eleven defect structures with PBEsol, and then, with r²SCAN, the best at each charge that the defect held. A relaxation stops, often at its first step in the second functional, once it is predicted to gain under 4 meV more in the first or 8 meV in the second, and that gain is counted. One that runs out of steps may have up to 50 meV left. The size correction (after Kumagai and Oba) uses a static permittivity of 9.3 to 15.8 by axis.", "Each charge's spin was chosen at a k-point that splits degenerate levels, and in PBEsol unless another came close there, so a higher one may be the true one. Only the nearest neighbours are listed, so longer bonds may be left out. In such a compound of Ti, HSE06's gap may be too wide as well as too narrow, and the levels' depths err with it. The edges' error also passes into the formation energies of charged states, and of those with a shallow or localised carrier.", "The remaining notes are on the crystal's structure and ground state.", "In a wide-gap oxide of Ti, V, Nb, Ta, Mo or W, the gap in r²SCAN is typically 0 to 15% below the measured edge of absorption, by our tests."], "caution": "Some of these results are doubtful; see the notes after them.", "values": {"host_band_gap_eV": 4.29, "stable_charges": null, "transition_levels": [{"charges": "+2/+1", "above_valence_band_eV": null, "below_conduction_band_eV": null}, {"charges": "+1/0", "above_valence_band_eV": null, "below_conduction_band_eV": null}], "formation_energy_with_fermi_level_at_valence_band_top_eV": {"+2": null, "+1": null, "0": 3.57}, "formation_energy_with_fermi_level_in_mid_gap_eV": null, "growth_for_these_energies": {"favours_the_defect": "most", "chemical_potentials_from_elements_at_0_K_eV": {"Ti": -7.78, "Ca": -6.56}, "in_equilibrium_with": ["solid TiO₂ from the Materials Project", "solid TiTe₃O₈ from the Materials Project"]}, "opposite_growth": {"chemical_potentials_from_elements_at_0_K_eV": {"Ti": -7.9, "Ca": -6.04}, "in_equilibrium_with": ["O₂ gas at 1000 K and 1 bar", "solid Ca₃TeO₆ from the Materials Project", "solid Ca₅Te₃O₁₄ from the Materials Project"], "adds_to_formation_energy_eV": 0.64}, "unpaired_electrons": {"+2": 0, "+1": 1, "0": 0}}, "structure": {"cell": {"a": 5.16, "c": 5.007}, "sites": [["Ca", "1a", 0, 0, 0], ["Ti", "1d", "1/3", "2/3", 0.5], ["Te", "1f", "2/3", "1/3", 0.5], ["O", "6l", 0.3758, 0.0061, 0.7131]], "relaxed_in": "r²SCAN", "starting_structure": "a calculated one, made by putting other elements into a structure from the Materials Project or the Crystallography Open Database and relaxing it with the learned potential PET-OMat"}, "ground_state": {"method": "r²SCAN", "program": "our DFT code", "energy_above_hull_meV_per_atom": 0, "magnetic_order": "none"}, "notes_on_the_results": {"notes": ["Aligned by the mean electrostatic potential, HSE06's valence-band top lies 0.78 eV below r²SCAN's, and its conduction-band bottom 0.46 eV above r²SCAN's, whose gap is 3.06 eV with the supercell's settings. These values leave out spin–orbit coupling, which hardly changes the ground state's gap. Unless it is said below, a deep level stays put while those edges move, so its depth changes by that edge's shift.", "The formation energies and levels are from single points in our DFT code with r²SCAN, at the same k-point, on the structures that VASP relaxed: the perfect cell's and the defect's at charges of +2, +1 and 0, and also as the trapped electron distorts it. The elements' energies are our DFT code's too, as the chemical potentials are. The structures, the spins, the orbitals that decide which states count and the relaxation that follows a capture are VASP's. So are r²SCAN's own gap and band edges above.", "At a charge of +2, it has 6 O at 1.91 to 2.39 Å, where Ca had 6 O at 2.40 Å. At a charge of 0, it has 6 O at 1.70 to 2.48 Å, where Ca had 6 O at 2.40 Å, and lies 0.3 Å off the site. At a charge of +1 the defect has the localised electron. 88% of its orbital is on one Ti. The Ti's 6 bonds to O, of 1.91 to 2.39 Å, change by between −0.08 and +0.23 Å.", "Where Ti has a partly filled d or f shell, its levels are less sure, since r²SCAN misplaces such a shell. No run was made at a negative charge, since the search stops where PBEsol shows no level of the defect's own for more electrons, so such a state isn't ruled out.", "At a charge of +1 the electron settles deeply on Ti, whose empty d levels r²SCAN may put far too low, so that charge's energy and levels aren't settled. That charge may be the lowest in mid-gap, so the energy there isn't settled.", "These numbers aren't settled, and are only for information. The charges that came out stable are +2, +1 and 0. With the Fermi level at the valence-band top, the formation energy came out at 0.06 eV at a charge of +1. A localised carrier's energy is from an orbital of the distorted cell without it, and moves with its band edge from r²SCAN to HSE06.", "O₂ is taken as no richer than at 1000 K and 1 bar, and all else is at 0 K. With the Fermi level near enough to the valence-band top its energy is below zero, so it would form until it had pushed the Fermi level back.", "At one or more charges, the potentials at the distant atoms, on which the correction for the supercell's size is aligned, disagree among themselves. So that correction is unusually uncertain there, and the values that it's likeliest to spoil aren't given."]}, "run_times": {"this_property": ["Our DFT code, r²SCAN single point (9 atoms, 96 k-points): 6 s on 4 vCPUs (AMD EPYC).", "Our DFT code, HSE06 single point with band energies (9 atoms, 4×4×4 k-mesh, bands at 2 k-points): 20 s on 16 vCPUs (AMD EPYC).", "Our DFT code, r²SCAN single point with band energies (9 atoms, 6×6×6 k-mesh, bands at 4 k-points): 8 s on 4 vCPUs (AMD EPYC).", "Our DFT code, r²SCAN DFPT Γ-point phonons, permittivity and Born charges with their ground state (9 atoms, 96 k-points, further k-points of its own for the field's response): 18 s on 16 vCPUs (AMD EPYC).", "pydefect, finite-size charge corrections, 22 runs: 2 to 3 s each on 4 vCPUs (Intel Xeon), summing to 54 s.", "Our DFT code, r²SCAN single point, 5 runs (72 atoms, 1 k-point): from 42 s to 74 s (spin-polarised, charged cell) on 4 vCPUs (Intel Xeon), summing to 4.2 min.", "Our DFT code, r²SCAN single point with band energies (9 atoms, 6×6×6 k-mesh, bands at 18 k-points): 12 s on 4 vCPUs (Intel Xeon).", "Its runs, timed or not, include those on the perfect crystal, and any on an element, but not those behind its hull of competing phases."]}}